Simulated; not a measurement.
{"formula": "LiCrP2O7", "space_group": "P2_1", "property": "a calculation that gave no result", "of": {"calculation": "magnetocrystalline anisotropy", "settings": {"functional": "r2SCAN", "self-consistent": false}}, "method": {"name": "magnetocrystalline anisotropy, for the crystal as relaxed in r²SCAN+U (U = 1 eV on Cr)", "program": "dft"}, "notes": ["The remaining notes are on the crystal's structure and ground state.", "In our tests on oxides, the gap in r²SCAN with a U missed measured ones by 0.5 eV on average, and was about as often too wide as too narrow.", "r²SCAN+U can choose the wrong magnetic order, or give one to a crystal that really has none."], "caution": "The crystal's structure or ground state is in some doubt; see the notes after the results.", "structure": {"cell": {"a": 4.791, "b": 8.01, "c": 6.94, "beta": 108.9}, "sites": [["Li", "2a", 0.1782, 0, 0.1754], ["Cr", "2a", 0.2161, 0.3645, 0.2287], ["P", "2a", 0.2082, 0.0812, 0.5852], ["P", "2a", 0.4021, 0.6847, 0.0219], ["O", "2a", 0.0629, 0.5431, 0.3573], ["O", "2a", 0.1313, 0.1712, 0.3819], ["O", "2a", 0.1854, 0.8291, 0.9776], ["O", "2a", 0.2492, 0.5165, 0.0111], ["O", "2a", 0.3944, 0.9273, 0.5864], ["O", "2a", 0.3952, 0.183, 0.1067], ["O", "2a", 0.4022, 0.2159, 0.7463]], "relaxed_in": "r²SCAN+U (U = 1 eV on Cr)", "starting_structure": "a measured one from the Crystallography Open Database"}, "ground_state": {"method": "r²SCAN+U", "program": "dft", "energy_above_hull_meV_per_atom": 0, "magnetic_order": "ferromagnetic", "kind_of_order_is_decided_in_this_method": false}, "notes_on_the_results": {"notes": ["The anisotropy is not settled, since second variation comes out unstable, and self-consistent runs alone aren't made for an order of so low a symmetry. The finest k-mesh has 40 points, with a smearing of 0.05 eV. An unstable response may be the method's fault, or the calculated collinear order may be no minimum.", "The remaining notes are on the crystal's structure and ground state.", "The magnetic order is undecided, since the lowest states are too close to rank with confidence.", "The gap depends on the order: in r²SCAN+U and on the same k-points, another state, with opposed spins and no net moment, has a gap that is 0.31 eV wider."]}, "run_times": {"this_calculation": ["r²SCAN single point with force-theorem magnetic anisotropy, stopped by an error, 3 runs (22 atoms, 40 k-points, spin-polarised): 49 to 56 s each on 16 vCPUs (AMD EPYC), summing to 2.6 min.", "r²SCAN single point (22 atoms, 40 k-points, spin-polarised): 60 s on 4 vCPUs (AMD EPYC).", "pymatgen, Ewald sums of magnetic dipoles: 1 s on 4 vCPUs (Intel Xeon).", "Together these used 46 vCPU-minutes."]}}